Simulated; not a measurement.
{"property": "core-level binding energies and their shifts (XPS)", "surface": "bare Cu(111)", "species": "GeH2 (germylene), after a reaction on the surface. It is split into Ge (bonded to the surface's Cu) and 2 × H (bonded to the surface's Cu). Within the adsorbate 2 Ge–H bonds opened.", "structure_from": "r²SCAN+rVV10 in our DFT code relaxed it, after a search with a learned potential. That search was for the whole adsorbate and met this product on the way, so other products may lie lower, and the barrier to it wasn't calculated. In that functional it lies at -3.27 eV from the clean slab and the free adsorbate.", "series": ["Core levels of the products of the adsorption of GeH2 on the metals, nitrides and oxides that meet in selective deposition, changing the surface"], "slab": "The slab was cut from the bulk crystal, with 4 atomic layers. The lowest 2 are held at the bulk's places. Here its cell has 64 Cu, Ge and 2 H in all, on 0.88 nm², which makes 1.14 of the added species per nm².", "definition": "A binding energy is the energy that takes one electron out of that atom's core shell, with the other electrons relaxed and the nuclei held, as in the main line of an X-ray photoelectron spectrum (XPS). It counts from the Fermi level. For a shift from a gas, the clean face's work function is added. A shift is this line less the other, so that a positive one is a higher binding energy. Its initial-state part is the change in the depth of the shell's Kohn–Sham level without a hole, and its final-state part is the rest, which is negative where the hole is better screened. Satellites, multiplets and vibrations are left out.", "method": "Plane-wave PAW DFT in VASP 6.6.1, in r²SCAN, RPBE and PBEsol, all on that one structure, with a cutoff of 450 eV, real-space projectors, Gaussian smearing of 0.15 eV, a shifted 4×4 mesh, and the Coulomb kernel cut off across the vacuum. The PAW files are Cu, Ge_d and H. Each energy is the difference of two self-consistent total energies, with and without the hole (ΔSCF). The hole is spherical and has no spin, and the rest of the core is frozen. The runs have no spin. The electron goes to the Fermi level. Our own classical correction, for a charge and its mirror image with the calculated dipole, takes out the repulsion of the hole's periodic images. Ge's 3d shell is in the valence, so a hole in its 3p shell stands in for one in 3d. Charges are Bader's, from critic2, and count the hole's own. They're only a rough guide to a shift, since a hole makes its atom's basin swell, and the border between two atoms of one element moves easily. So a species' gain of Bader electrons overstates what the hole draws from the slab, most of all where its atom is bonded to the surface. A bond here is a distance within about 0.4 Å of the sum of two covalent radii.", "scale": "The calculation gives only differences, so each functional is made to match one measured line of each element, which no shift depends on: Ge 3d5/2 at 36.85 eV in GeH4 gas (our estimate from the unresolved doublet's 36.9 eV in Perry and Jolly, 1973, on a later calibration); Cu 2p3/2 at 932.7 eV from the Fermi level in copper (as given by the X-Ray Data Booklet).", "known_errors": "Our lab check was on faces of metals, clean and with atoms or small molecules. r²SCAN missed 19 measured shifts of the substrate's own top atoms by 0.07 eV on average, or 20% of their mean size (RPBE by 0.06 eV and PBEsol by 0.06 eV), and by 0.1 at most, and had the right sign in 15 of the 15 of 0.2 eV or more. It missed 34 binding energies by 0.20 eV on average, or 0.05% (RPBE by 0.26 eV and PBEsol by 0.27 eV), and by 0.7 at most. In a change of those from one species or surface to another it missed by 0.29 eV, or 23% of the changes' mean size. That met our own marks. It had no case like this one, with such a species on this sort of substrate, so these values' errors may be larger. On the molecules by which we chose the PAW files, r²SCAN's shifts differed on average from those of all-electron PySCF, whose whole core relaxes, by 0.04 eV for Ge (1%; 5 molecules; 0.10 eV in the final-state part alone) and 0.09 eV for Cu (16%; 3 molecules; 0.10 eV in the final-state part alone). In tests on Al, Cu or Ru, a line moved by 0.02 eV on average and 0.07 at most with the holes twice as far apart, at the same coverage (6 holes, in PBEsol); by 0.01 eV on average and 0.02 at most with a finer k-mesh (6 holes, in PBEsol); by 0.04 eV on average and 0.14 at most with a cutoff of 600 eV and exact projectors (6 holes, in r²SCAN). At the top of a tall species the holes' distance moved one by 0.11 eV. No thicker slab of a metal was tested. No shift of a surface species from a free molecule was checked against measurements, and such a one also has the error of the face's vacuum level. The lines are for this coverage, and include the field of the species in the other cells. In three PBEsol tests outside metals, a quarter of the coverage moved a line by 0.14 to 0.37 eV, or 14 to 27% of the species' change to the vacuum level. A line also depends on its structure: bonds 0.02 Å shorter moved one molecule's Hf 4f by 0.22 eV.", "substrate": {"about": "Its own lines are of a hole in a supercell of 64 atoms of the bulk crystal, at the slab's calculated lattice. The scales' crystals have lattices of their own, so even a pure metal's line can differ a little from the one that sets its scale.", "binding_energy_eV": {"Cu 2p3/2": {"r²SCAN": 932.8, "RPBE": 932.81, "PBEsol": 932.81}}, "clean_face's_work_function_eV": {"r²SCAN": 4.85, "RPBE": 4.61, "PBEsol": 4.92}, "work_function_with_the_species_in_r²SCAN_eV": 4.86}, "lines": [{"line": "Ge 3d5/2", "atom": "Ge1", "which_is": "Ge, bonded to 3 Cu of the surface", "atoms_like_it_with_itself": 1, "bond_lengths_ang": {"surface Cu": [2.36, 2.36, 2.37]}, "height_over_the_clean_face's_outermost_heavy_atom_ang": 1.8, "binding_energy_eV": {"r²SCAN": 28.24, "RPBE": 28.46, "PBEsol": 28.51}, "shifts": [{"from": "free GeH2's Ge bonded to 2 H", "eV": {"r²SCAN": -4.45, "RPBE": -4.46, "PBEsol": -4.17}, "initial-state_part_in_r²SCAN_eV": 0.25, "final-state_part_in_r²SCAN_eV": -4.7}], "in_r²SCAN": {"bader_charge_without_and_with_the_hole_e": [0.17, -0.15], "species'_gain_of_bader_electrons_with_the_hole": 1.32, "correction_for_the_hole's_images_already_included_eV": 0.0}}, {"line": "Cu 2p3/2", "atom": "Cu2", "which_is": "surface Cu bonded to 9 Cu, and to Ge of the species", "atoms_like_it_with_itself": 3, "bond_lengths_ang": {"Cu": "2.48 to 2.63", "species Ge": [2.36]}, "height_over_the_clean_face's_outermost_heavy_atom_ang": 0.0, "binding_energy_eV": {"r²SCAN": 932.88, "RPBE": 932.89, "PBEsol": 932.9}, "shifts": [{"from": "the substrate's own line", "eV": {"r²SCAN": 0.07, "RPBE": 0.08, "PBEsol": 0.08}, "initial-state_part_in_r²SCAN_eV": 0.16, "final-state_part_in_r²SCAN_eV": -0.09}], "in_r²SCAN": {"bader_charge_without_and_with_the_hole_e": [-0.1, 0.39], "correction_for_the_hole's_images_already_included_eV": 0.0}}, {"line": "Cu 2p3/2", "atom": "Cu3", "which_is": "surface Cu bonded to 2 H and 9 Cu", "atoms_like_it_with_itself": 1, "bond_lengths_ang": {"H": [1.72, 1.73], "Cu": "2.51 to 2.58"}, "height_over_the_clean_face's_outermost_heavy_atom_ang": 0.1, "binding_energy_eV": {"r²SCAN": 932.84, "RPBE": 932.86, "PBEsol": 932.88}, "shifts": [{"from": "the substrate's own line", "eV": {"r²SCAN": 0.04, "RPBE": 0.05, "PBEsol": 0.07}, "initial-state_part_in_r²SCAN_eV": 0.05, "final-state_part_in_r²SCAN_eV": -0.01}], "in_r²SCAN": {"bader_charge_without_and_with_the_hole_e": [0.17, 0.68], "correction_for_the_hole's_images_already_included_eV": 0.0}}, {"line": "Cu 2p3/2", "atom": "Cu4", "which_is": "surface Cu bonded to H and 9 Cu", "atoms_like_it_with_itself": 4, "bond_lengths_ang": {"H": [1.72], "Cu": "2.51 to 2.55"}, "height_over_the_clean_face's_outermost_heavy_atom_ang": 0.0, "binding_energy_eV": {"r²SCAN": 932.69, "RPBE": 932.7, "PBEsol": 932.7}, "shifts": [{"from": "the substrate's own line", "eV": {"r²SCAN": -0.12, "RPBE": -0.11, "PBEsol": -0.11}, "initial-state_part_in_r²SCAN_eV": -0.16, "final-state_part_in_r²SCAN_eV": 0.04}], "in_r²SCAN": {"bader_charge_without_and_with_the_hole_e": [0.07, 0.56], "correction_for_the_hole's_images_already_included_eV": 0.0}}], "agreement_of_the_functionals": {"shifts_whose_sign_they_agree_on": 2, "shifts_whose_sign_they_disagree_on": 0, "other_shifts_within_0.1_eV_of_zero_in_one_or_more": 2, "their_mean_span": "0.09 eV, or 7% of the shifts' mean size"}, "clean_face's_top_atoms'_binding_energies_in_r²SCAN_eV": ["Cu bonded to 9 Cu, 0.0 Å deep: 932.48", "Cu bonded to 12 Cu, 2.0 Å deep: 932.77"], "structure": {"about": "In Å, with z along the outward normal. The atoms with lines are numbered, and the rest of the species and the slab's nearest atoms follow.", "cell_ang": [[10.07, 0.0, 0.0], [-5.035, 8.721, 0.0], [0.0, 0.0, 18.0]], "atoms": ["Ge1 0.00 0.00 0.00", "Cu2 -1.30 -0.78 -1.81", "Cu3 -3.77 3.61 -1.71", "Cu4 -5.03 1.43 -1.77", "H -5.05 2.87 -0.83", "H -2.49 4.35 -0.81", "Cu 0.01 1.50 -1.82", "Cu 1.31 -0.78 -1.81", "Cu -0.01 -2.90 -1.81", "Cu -2.49 1.40 -1.80", "Cu -2.52 -2.94 -1.81", "Cu -3.78 -0.75 -1.82", "Cu -2.50 -0.03 -3.86", "Cu -1.24 -2.22 -3.85", "Cu -5.02 -0.01 -3.83", "Cu -1.26 3.63 -1.78", "Cu -2.50 5.78 -1.77", "Cu -6.28 -0.75 -1.82", "Cu -6.29 3.61 -1.78", "Cu -6.28 2.14 -3.85", "Cu -7.57 1.42 -1.80", "Cu -3.75 2.15 -3.84", "Cu 0.02 -0.03 -3.86", "Cu -5.00 4.33 -3.84", "Cu -2.52 4.32 -3.85", "Cu -3.76 -2.21 -3.85", "Cu -7.53 -0.03 -3.85", "Cu -1.24 2.16 -3.84"]}, "run_times": ["the ground state of a slab in VASP, in PBEsol and then RPBE and then r²SCAN (67 atoms): 1,552 s on 16 vCPUs (AMD EPYC).", "a core hole of a slab in VASP, in PBEsol and then RPBE and then r²SCAN, 4 runs (67 atoms): 1,578 to 1,925 s each on 16 vCPUs (AMD EPYC)."]}